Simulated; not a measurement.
{"material": "amorphous Hf₀.₈Er₀.₂O₁.₉ on InP", "family": "amorphous insulators on silicon, germanium and other cubic channels", "design": {"channel": "InP", "host": "Hf", "guest": "Er", "share": 0.2, "nitrogen": 0}, "what": "one periodic stack of amorphous Hf₀.₈Er₀.₂O₁.₉ and InP(001), with two interfaces", "formula": "Er10Hf40In48O107P40", "method": "A stack is periodic, with two abrupt interfaces on InP(001), and has no native oxide, interlayer, hydrogen or fixed charge. Both of the channel's faces end in In. The insulator has just enough extra anions to take the electrons of the faces' cut bonds. The insulator was melted and quenched between the faces by the learned potential PET-MAD, with every mass set to 25 u, under restraints that keep the channel whole, its back bonds free of anions, the anions apart and the film unpolarised. Then r²SCAN relaxed it for up to about eight steps at one k-point, with the channel's inner planes held, and lined up the two sides by the potentials at their atoms. The insulator's edges are medians over 6 cells of the glass alone, which PET-MAD quenched and r²SCAN relaxed. They are from PBE0 with 1/ε∞ of exact exchange, in one snapshot of PET-MAD's zero-point and 300 K vibrations. The channel's edges are HSE06's at r²SCAN's lattice, with the valence edge raised as spin–orbit coupling raises r²SCAN's. The code is our DFT code, but for the channel's lattice and spin–orbit shift and the glass's ε∞, which are VASP's.", "check_against_measurements": {"summary": "This method failed its check, against internal photoemission from one group on 12 channels and photoemission from seven groups on silicon. Between channels, a change in the insulator's conduction edge over the channel's valence edge was 0.68 eV off (root mean square), where 0.5 was allowed and predicting no change gives 0.70. A change of insulator was 0.69 eV off for electrons, against 0.64, and 0.87 for holes, against 0.92. Without silica, both were about twice as far off as predicting no change. Against internal photoemission, the conduction edges of insulators other than silica lay 0.5 eV too low on silicon, on average, and 0.5 eV too high on germanium. Barriers for holes were 0.7 eV too high on average, and Al₂O₃'s and HfO₂'s on silicon 0.9 to 2.3 eV too high. Nine of the alloy channels weren't compared, SiGe among them. The channel's gap, which the barrier for electrons subtracts, is unchecked, as are the density, the permittivity and the bonds.", "properties": {}}, "known_limit": "Where our DFT code holds a lanthanide's 4f shell in the core, it uses pslibrary's PAW files with an added f projector. That projector was set by agreement with VASP, so a repeat in VASP isn't wholly independent.", "caveats": ["The potential feels no long-range field, and it sets where the ions near the interface end up, and so the interface's dipole. Melting eight pairs again in r²SCAN moved their mean barriers by up to 0.7 eV, and the standard errors leave that out.", "A stack has a gap if r²SCAN gives it over 0.3 eV at its one k-point. The others are averaged in, and the mean is unsound if they are the majority.", "The learned potential treated Er as Y. DFT has Er with its 4f shell in the core, so the edges leave out any 4f levels.", "By our own rule, a cell is partly crystallised if its cations' strongest Bragg peak is over half a perfect crystal's. Glassy ones have 0.15 to 0.4 of it, and some lie between.", "The hybrid's gaps of these glasses can miss those of real films by about 2 eV either way. Silica's is 9.9 eV against a measured 8.9 (Afanas'ev and Stesmans, 2000)."], "this_stack": {"electron_barrier_ev": 2.456, "hole_barrier_ev": 2.45, "r2scan_gap_at_one_k_point_ev": 1.653}, "mean_of_all_stacks": {"electron_barrier_ev": 2.725, "hole_barrier_ev": 2.181, "percent_with_a_gap": 100.0}, "partly_crystallised": false, "strongest_bragg_peak_of_the_cations": 0.233, "mean_atom_of_the_channel_faces": {"bonds_to_insulator_anions": 2.5, "bonds_to_insulator_cations": 0.062, "bonds_along_the_face": 0.0, "share_with_under_four_bonds": 0.0}, "largest_force_left_ev_angstrom": 0.394, "quench_ps": 13.8, "structure_from_learned_potential": {"lattice_angstrom": [[11.81, 0.0, 0.0], [0.0, 11.81, 0.0], [0.0, 0.0, 31.826]], "sites_fractional": [["In", 0.9917, 0.9958, 0.4693], ["In", 0.264, 0.2358, 0.469], ["In", 0.0109, 0.5072, 0.4699], ["In", 0.2263, 0.7354, 0.4749], ["In", 0.5309, 0.0094, 0.4528], ["In", 0.7196, 0.2772, 0.4761], ["In", 0.5224, 0.5255, 0.4604], ["In", 0.7634, 0.7407, 0.4592], ["P", 0.1369, 0.3746, 0.4254], ["P", 0.3808, 0.1225, 0.4153], ["P", 0.1236, 0.8742, 0.4212], ["P", 0.3713, 0.639, 0.4209], ["P", 0.6242, 0.3808, 0.4156], ["P", 0.8639, 0.1378, 0.4291], ["P", 0.639, 0.8663, 0.4138], ["P", 0.8896, 0.6177, 0.4147], ["In", 0.9996, 0.2515, 0.3769], ["In", 0.2458, 0.9958, 0.3724], ["In", 0.0049, 0.7547, 0.3714], ["In", 0.2538, 0.503, 0.3739], ["In", 0.5013, 0.2529, 0.3702], ["In", 0.7613, 0.0101, 0.3726], ["In", 0.4965, 0.7502, 0.3703], ["In", 0.7551, 0.5012, 0.3707], ["P", 0.125, 0.125, 0.3247], ["P", 0.375, 0.375, 0.3247], ["P", 0.125, 0.625, 0.3247], ["P", 0.375, 0.875, 0.3247], ["P", 0.625, 0.125, 0.3247], ["P", 0.875, 0.375, 0.3247], ["P", 0.625, 0.625, 0.3247], ["P", 0.875, 0.875, 0.3247], ["In", 0.0, 0.0, 0.2783], ["In", 0.25, 0.25, 0.2783], ["In", 0.0, 0.5, 0.2783], ["In", 0.25, 0.75, 0.2783], ["In", 0.5, 0.0, 0.2783], ["In", 0.75, 0.25, 0.2783], ["In", 0.5, 0.5, 0.2783], ["In", 0.75, 0.75, 0.2783], ["P", 0.125, 0.375, 0.2319], ["P", 0.375, 0.125, 0.2319], ["P", 0.125, 0.875, 0.2319], ["P", 0.375, 0.625, 0.2319], ["P", 0.625, 0.375, 0.2319], ["P", 0.875, 0.125, 0.2319], ["P", 0.625, 0.875, 0.2319], ["P", 0.875, 0.625, 0.2319], ["In", 0.0, 0.25, 0.1855], ["In", 0.25, 0.0, 0.1855], ["In", 0.0, 0.75, 0.1855], ["In", 0.25, 0.5, 0.1855], ["In", 0.5, 0.25, 0.1855], ["In", 0.75, 0.0, 0.1855], ["In", 0.5, 0.75, 0.1855], ["In", 0.75, 0.5, 0.1855], ["P", 0.125, 0.125, 0.1392], ["P", 0.375, 0.375, 0.1392], ["P", 0.125, 0.625, 0.1392], ["P", 0.375, 0.875, 0.1392], ["P", 0.625, 0.125, 0.1392], ["P", 0.875, 0.375, 0.1392], ["P", 0.625, 0.625, 0.1392], ["P", 0.875, 0.875, 0.1392], ["In", 0.9997, 0.998, 0.0893], ["In", 0.2527, 0.241, 0.0915], ["In", 0.9996, 0.4984, 0.093], ["In", 0.2499, 0.7498, 0.0919], ["In", 0.503, 0.998, 0.0907], ["In", 0.7505, 0.2513, 0.093], ["In", 0.4947, 0.507, 0.0953], ["In", 0.7468, 0.7599, 0.0895], ["P", 0.1191, 0.3619, 0.0486], ["P", 0.3748, 0.1117, 0.04], ["P", 0.1274, 0.865, 0.0387], ["P", 0.3754, 0.6248, 0.0457], ["P", 0.6266, 0.3904, 0.0521], ["P", 0.8693, 0.1267, 0.0434], ["P", 0.633, 0.8971, 0.0383], ["P", 0.8732, 0.6252, 0.0469], ["In", 0.9637, 0.2762, 0.9968], ["In", 0.2732, 0.9581, 0.9891], ["In", 0.0315, 0.6989, 0.9991], ["In", 0.2588, 0.4753, 0.0055], ["In", 0.5021, 0.2662, 0.0087], ["In", 0.7307, 0.0757, 0.9826], ["In", 0.5089, 0.7515, 0.0024], ["In", 0.7297, 0.5179, 0.999], ["O", 0.8211, 0.1167, 0.7309], ["O", 0.6476, 0.3593, 0.7212], ["O", 0.4851, 0.6361, 0.6663], ["O", 0.3777, 0.8915, 0.6872], ["Er", 0.0302, 0.2969, 0.6717], ["Hf", 0.3833, 0.75, 0.9027], ["O", 0.3674, 0.8144, 0.9622], ["O", 0.9415, 0.2337, 0.7965], ["Er", 0.7659, 0.6492, 0.8126], ["O", 0.4988, 0.5497, 0.5781], ["O", 0.043, 0.9674, 0.5378], ["O", 0.1063, 0.8098, 0.9086], ["O", 0.8992, 0.4529, 0.6442], ["O", 0.3247, 0.8808, 0.8691], ["O", 0.5723, 0.1469, 0.6894], ["Hf", 0.7687, 0.7299, 0.7061], ["O", 0.1609, 0.7353, 0.7789], ["O", 0.418, 0.3969, 0.843], ["Hf", 0.8669, 0.0803, 0.8907], ["O", 0.2429, 0.2483, 0.7685], ["O", 0.654, 0.4608, 0.9324], ["O", 0.6381, 0.0343, 0.5764], ["Hf", 0.2498, 0.121, 0.7135], ["Hf", 0.9499, 0.7574, 0.8922], ["O", 0.5538, 0.4153, 0.6489], ["Hf", 0.5384, 0.7478, 0.7625], ["O", 0.1248, 0.8735, 0.6126], ["Hf", 0.2113, 0.0273, 0.5353], ["O", 0.4311, 0.354, 0.7374], ["O", 0.4759, 0.5855, 0.7628], ["Hf", 0.3399, 0.5076, 0.5447], ["O", 0.8173, 0.6767, 0.5571], ["O", 0.9921, 0.6953, 0.8351], ["O", 0.7146, 0.027, 0.9208], ["O", 0.6069, 0.7908, 0.8146], ["O", 0.2557, 0.0913, 0.8428], ["O", 0.6007, 0.8145, 0.7093], ["O", 0.1153, 0.3454, 0.6121], ["O", 0.2456, 0.5592, 0.6035], ["O", 0.1757, 0.9772, 0.6846], ["O", 0.7214, 0.273, 0.6249], ["O", 0.5902, 0.1448, 0.4936], ["Hf", 0.6237, 0.1594, 0.8478], ["O", 0.0363, 0.088, 0.8785], ["Hf", 0.9626, 0.0195, 0.707], ["O", 0.3555, 0.6736, 0.5242], ["O", 0.1768, 0.4609, 0.5321], ["O", 0.3887, 0.3784, 0.9773], ["O", 0.0748, 0.6607, 0.4999], ["O", 0.0736, 0.334, 0.947], ["O", 0.9178, 0.6704, 0.6755], ["O", 0.8181, 0.8855, 0.7221], ["Hf", 0.2846, 0.9439, 0.6352], ["O", 0.3817, 0.3703, 0.5818], ["O", 0.948, 0.9113, 0.6557], ["Er", 0.9756, 0.3797, 0.8379], ["O", 0.8713, 0.1831, 0.9441], ["O", 0.8606, 0.4102, 0.9736], ["O", 0.2282, 0.2772, 0.6837], ["Er", 0.3995, 0.9942, 0.8122], ["O", 0.9676, 0.1234, 0.6479], ["O", 0.2046, 0.0345, 0.937], ["O", 0.3381, 0.1557, 0.5253], ["O", 0.071, 0.1475, 0.7235], ["O", 0.9422, 0.6533, 0.9424], ["O", 0.9287, 0.4952, 0.5635], ["Hf", 0.8663, 0.6026, 0.6167], ["Hf", 0.629, 0.1377, 0.6305], ["O", 0.3903, 0.8363, 0.768], ["O", 0.879, 0.9055, 0.8943], ["Hf", 0.0489, 0.7765, 0.6614], ["O", 0.8777, 0.4269, 0.8938], ["O", 0.2233, 0.9995, 0.7637], ["O", 0.6507, 0.2323, 0.9731], ["Hf", 0.3182, 0.6399, 0.65], ["Hf", 0.5298, 0.2189, 0.748], ["O", 0.1383, 0.2836, 0.8458], ["O", 0.4487, 0.5805, 0.9064], ["O", 0.632, 0.6529, 0.9719], ["Hf", 0.2378, 0.8504, 0.7349], ["O", 0.1439, 0.1083, 0.486], ["Hf", 0.4322, 0.5506, 0.8248], ["Hf", 0.7709, 0.5109, 0.532], ["Hf", 0.0066, 0.0022, 0.6049], ["O", 0.8796, 0.851, 0.4869], ["O", 0.695, 0.5654, 0.6772], ["O", 0.5956, 0.2733, 0.8921], ["O", 0.0847, 0.9136, 0.8279], ["O", 0.8734, 0.3582, 0.7111], ["O", 0.5996, 0.5683, 0.8438], ["O", 0.3283, 0.2627, 0.896], ["Er", 0.1621, 0.2063, 0.911], ["O", 0.3114, 0.654, 0.85], ["O", 0.5457, 0.7786, 0.9026], ["O", 0.8546, 0.4222, 0.4882], ["Hf", 0.5985, 0.6344, 0.6202], ["Hf", 0.7048, 0.8852, 0.6002], ["O", 0.8258, 0.8343, 0.8065], ["O", 0.0275, 0.6615, 0.6062], ["O", 0.8621, 0.9189, 0.582], ["Hf", 0.7542, 0.3182, 0.9223], ["Hf", 0.7737, 0.9799, 0.7741], ["O", 0.2065, 0.7285, 0.6833], ["O", 0.605, 0.9994, 0.7592], ["Hf", 0.4089, 0.818, 0.5525], ["O", 0.5089, 0.2049, 0.5939], ["O", 0.3715, 0.9834, 0.578], ["Hf", 0.1685, 0.9469, 0.8806], ["O", 0.1681, 0.0881, 0.5937], ["Hf", 0.9512, 0.5087, 0.7432], ["O", 0.6657, 0.2237, 0.7889], ["Hf", 0.6256, 0.6183, 0.9066], ["Hf", 0.0074, 0.4892, 0.9312], ["Hf", 0.2495, 0.4026, 0.7356], ["O", 0.901, 0.6674, 0.7549], ["O", 0.5723, 0.7808, 0.5823], ["O", 0.9546, 0.9934, 0.7728], ["O", 0.0881, 0.5197, 0.877], ["O", 0.8407, 0.4425, 0.7869], ["Hf", 0.7425, 0.4014, 0.6664], ["O", 0.3465, 0.7813, 0.6113], ["Hf", 0.3093, 0.2622, 0.8323], ["Er", 0.2789, 0.2426, 0.615], ["O", 0.0927, 0.445, 0.7132], ["Er", 0.6813, 0.8858, 0.8714], ["O", 0.2626, 0.8712, 0.5183], ["O", 0.0498, 0.8473, 0.7237], ["O", 0.272, 0.4986, 0.7902], ["O", 0.4929, 0.9342, 0.5128], ["Er", 0.9678, 0.7808, 0.5401], ["O", 0.3363, 0.5048, 0.693], ["O", 0.4632, 0.1855, 0.8104], ["O", 0.0521, 0.4984, 0.7917], ["Hf", 0.0908, 0.4906, 0.5832], ["O", 0.6454, 0.9693, 0.6516], ["O", 0.5435, 0.0134, 0.8556], ["O", 0.6844, 0.6524, 0.7521], ["O", 0.413, 0.0897, 0.7375], ["Er", 0.4604, 0.3859, 0.9129], ["O", 0.7616, 0.0398, 0.8354], ["O", 0.4121, 0.4326, 0.497], ["Hf", 0.5274, 0.9732, 0.7034], ["Hf", 0.8115, 0.2728, 0.7617], ["O", 0.7105, 0.5089, 0.5979], ["O", 0.1271, 0.5627, 0.9744], ["Hf", 0.4962, 0.089, 0.5427], ["O", 0.6607, 0.3715, 0.5339], ["O", 0.6695, 0.6045, 0.4906], ["Hf", 0.1561, 0.6074, 0.8229], ["Hf", 0.5123, 0.4862, 0.7071], ["O", 0.3395, 0.1003, 0.6548], ["O", 0.7927, 0.2274, 0.869], ["Hf", 0.9946, 0.8202, 0.7857], ["Er", 0.0887, 0.1108, 0.8012], ["O", 0.7671, 0.6999, 0.8823], ["Hf", 0.5531, 0.382, 0.5865], ["O", 0.739, 0.7404, 0.636]]}, "structure_after_r2scan": {"lattice_angstrom": [[11.81, 0.0, 0.0], [0.0, 11.81, 0.0], [0.0, 0.0, 31.826]], "sites_fractional": [["In", 0.9858, 0.9933, 0.4679], ["In", 0.251, 0.2213, 0.4631], ["In", 0.0125, 0.5028, 0.4831], ["In", 0.2202, 0.7426, 0.4731], ["In", 0.528, 0.0063, 0.4525], ["In", 0.7178, 0.278, 0.4744], ["In", 0.5155, 0.5265, 0.4652], ["In", 0.7653, 0.7434, 0.4573], ["P", 0.1304, 0.3771, 0.428], ["P", 0.3792, 0.1164, 0.413], ["P", 0.1178, 0.8747, 0.4193], ["P", 0.3666, 0.6362, 0.423], ["P", 0.6131, 0.3838, 0.4169], ["P", 0.86, 0.137, 0.4279], ["P", 0.6368, 0.8654, 0.4127], ["P", 0.8932, 0.6086, 0.4188], ["In", 0.9979, 0.2519, 0.3775], ["In", 0.2424, 0.992, 0.371], ["In", 0.9992, 0.7479, 0.3724], ["In", 0.2501, 0.4999, 0.3747], ["In", 0.5001, 0.252, 0.37], ["In", 0.76, 0.0091, 0.3722], ["In", 0.4934, 0.7459, 0.3708], ["In", 0.7535, 0.5005, 0.3729], ["P", 0.125, 0.125, 0.3247], ["P", 0.375, 0.375, 0.3247], ["P", 0.125, 0.625, 0.3247], ["P", 0.375, 0.875, 0.3247], ["P", 0.625, 0.125, 0.3247], ["P", 0.875, 0.375, 0.3247], ["P", 0.625, 0.625, 0.3247], ["P", 0.875, 0.875, 0.3247], ["In", 0.0, 0.0, 0.2783], ["In", 0.25, 0.25, 0.2783], ["In", 0.0, 0.5, 0.2783], ["In", 0.25, 0.75, 0.2783], ["In", 0.5, 0.0, 0.2783], ["In", 0.75, 0.25, 0.2783], ["In", 0.5, 0.5, 0.2783], ["In", 0.75, 0.75, 0.2783], ["P", 0.125, 0.375, 0.2319], ["P", 0.375, 0.125, 0.2319], ["P", 0.125, 0.875, 0.2319], ["P", 0.375, 0.625, 0.2319], ["P", 0.625, 0.375, 0.2319], ["P", 0.875, 0.125, 0.2319], ["P", 0.625, 0.875, 0.2319], ["P", 0.875, 0.625, 0.2319], ["In", 0.0, 0.25, 0.1855], ["In", 0.25, 0.0, 0.1855], ["In", 0.0, 0.75, 0.1855], ["In", 0.25, 0.5, 0.1855], ["In", 0.5, 0.25, 0.1855], ["In", 0.75, 0.0, 0.1855], ["In", 0.5, 0.75, 0.1855], ["In", 0.75, 0.5, 0.1855], ["P", 0.125, 0.125, 0.1392], ["P", 0.375, 0.375, 0.1392], ["P", 0.125, 0.625, 0.1392], ["P", 0.375, 0.875, 0.1392], ["P", 0.625, 0.125, 0.1392], ["P", 0.875, 0.375, 0.1392], ["P", 0.625, 0.625, 0.1392], ["P", 0.875, 0.875, 0.1392], ["In", 0.0003, 0.9971, 0.0888], ["In", 0.2521, 0.241, 0.0908], ["In", 0.9996, 0.498, 0.0923], ["In", 0.2501, 0.7493, 0.0909], ["In", 0.5021, 0.9981, 0.0896], ["In", 0.7514, 0.2499, 0.0923], ["In", 0.4957, 0.5058, 0.0944], ["In", 0.7477, 0.7585, 0.089], ["P", 0.1167, 0.3595, 0.0473], ["P", 0.3723, 0.1108, 0.0383], ["P", 0.1256, 0.8618, 0.0369], ["P", 0.3746, 0.6221, 0.0442], ["P", 0.6276, 0.3889, 0.0506], ["P", 0.8671, 0.1219, 0.0422], ["P", 0.6323, 0.8943, 0.0369], ["P", 0.8709, 0.6224, 0.0452], ["In", 0.9604, 0.2704, 0.9951], ["In", 0.2709, 0.9555, 0.9867], ["In", 0.0294, 0.6938, 0.9969], ["In", 0.2575, 0.4712, 0.0039], ["In", 0.5017, 0.265, 0.0073], ["In", 0.7262, 0.0663, 0.9812], ["In", 0.5075, 0.7483, 0.0002], ["In", 0.7283, 0.5157, 0.9961], ["O", 0.8219, 0.1245, 0.7293], ["O", 0.6515, 0.3682, 0.7185], ["O", 0.4911, 0.6419, 0.6746], ["O", 0.378, 0.8957, 0.6866], ["Er", 0.029, 0.2884, 0.6749], ["Hf", 0.3825, 0.7494, 0.8994], ["O", 0.3672, 0.8113, 0.9592], ["O", 0.9359, 0.2381, 0.7943], ["Er", 0.755, 0.6468, 0.8074], ["O", 0.4481, 0.5739, 0.5951], ["O", 0.0407, 0.9642, 0.5371], ["O", 0.0985, 0.8072, 0.9065], ["O", 0.8986, 0.4626, 0.6312], ["O", 0.3203, 0.88, 0.8669], ["O", 0.5614, 0.1564, 0.6869], ["Hf", 0.7684, 0.7377, 0.7045], ["O", 0.1574, 0.7332, 0.7769], ["O", 0.4149, 0.3925, 0.8415], ["Hf", 0.8604, 0.0733, 0.8891], ["O", 0.2392, 0.248, 0.7675], ["O", 0.6518, 0.4562, 0.9294], ["O", 0.6305, 0.0442, 0.5748], ["Hf", 0.2478, 0.1193, 0.7131], ["Hf", 0.9427, 0.7496, 0.8898], ["O", 0.5626, 0.4214, 0.6449], ["Hf", 0.53, 0.7394, 0.7575], ["O", 0.1272, 0.8762, 0.6107], ["Hf", 0.2067, 0.0284, 0.5341], ["O", 0.4288, 0.3469, 0.7355], ["O", 0.4728, 0.5748, 0.7621], ["Hf", 0.3087, 0.5216, 0.5516], ["O", 0.8103, 0.6936, 0.5578], ["O", 0.9899, 0.6961, 0.8326], ["O", 0.7108, 0.0157, 0.9189], ["O", 0.6008, 0.7771, 0.8096], ["O", 0.2501, 0.0903, 0.8414], ["O", 0.6054, 0.8292, 0.7118], ["O", 0.1, 0.3396, 0.6146], ["O", 0.2171, 0.563, 0.6072], ["O", 0.1733, 0.9762, 0.6838], ["O", 0.7434, 0.2574, 0.6306], ["O", 0.5854, 0.1471, 0.4912], ["Hf", 0.6177, 0.1551, 0.8458], ["O", 0.031, 0.0833, 0.8766], ["Hf", 0.9632, 0.0166, 0.7051], ["O", 0.3418, 0.6763, 0.5257], ["O", 0.1518, 0.4664, 0.5357], ["O", 0.3906, 0.3782, 0.975], ["O", 0.072, 0.6729, 0.4995], ["O", 0.0714, 0.3274, 0.9455], ["O", 0.9157, 0.6784, 0.6741], ["O", 0.8213, 0.894, 0.7192], ["Hf", 0.2838, 0.9441, 0.6346], ["O", 0.3554, 0.3779, 0.5859], ["O", 0.951, 0.9091, 0.6533], ["Er", 0.9742, 0.3809, 0.8352], ["O", 0.8668, 0.1755, 0.9426], ["O", 0.8573, 0.4046, 0.9715], ["O", 0.2205, 0.2753, 0.6835], ["Er", 0.3903, 0.9918, 0.8113], ["O", 0.9718, 0.1215, 0.649], ["O", 0.2008, 0.0333, 0.9348], ["O", 0.3315, 0.1552, 0.521], ["O", 0.0697, 0.1461, 0.7245], ["O", 0.9365, 0.6457, 0.9406], ["O", 0.928, 0.5115, 0.5505], ["Hf", 0.8473, 0.6221, 0.616], ["Hf", 0.6218, 0.1497, 0.6285], ["O", 0.3873, 0.8341, 0.7671], ["O", 0.8729, 0.8979, 0.8893], ["Hf", 0.0527, 0.7761, 0.6589], ["O", 0.8776, 0.4154, 0.8916], ["O", 0.2204, 0.9979, 0.7631], ["O", 0.6494, 0.2252, 0.9717], ["Hf", 0.3255, 0.6347, 0.6478], ["Hf", 0.5286, 0.2112, 0.7481], ["O", 0.1307, 0.2794, 0.844], ["O", 0.4476, 0.575, 0.9011], ["O", 0.6286, 0.6499, 0.9683], ["Hf", 0.2349, 0.8485, 0.7341], ["O", 0.1342, 0.1022, 0.4838], ["Hf", 0.4305, 0.5464, 0.8245], ["Hf", 0.7616, 0.5146, 0.5284], ["Hf", 0.0044, 0.0042, 0.6036], ["O", 0.8764, 0.8536, 0.487], ["O", 0.7188, 0.5748, 0.6663], ["O", 0.586, 0.2652, 0.8915], ["O", 0.083, 0.9135, 0.8251], ["O", 0.8745, 0.3688, 0.7072], ["O", 0.6006, 0.5597, 0.8404], ["O", 0.3188, 0.2642, 0.8948], ["Er", 0.1549, 0.202, 0.9082], ["O", 0.3078, 0.6533, 0.8479], ["O", 0.5452, 0.7745, 0.8977], ["O", 0.8418, 0.4118, 0.4861], ["Hf", 0.5886, 0.6458, 0.6222], ["Hf", 0.6979, 0.895, 0.5966], ["O", 0.8147, 0.8333, 0.802], ["O", 0.0129, 0.6695, 0.6046], ["O", 0.8563, 0.9303, 0.5812], ["Hf", 0.7486, 0.3103, 0.9212], ["Hf", 0.7722, 0.9867, 0.7712], ["O", 0.2115, 0.7282, 0.681], ["O", 0.6069, 0.0263, 0.7558], ["Hf", 0.4049, 0.8219, 0.5519], ["O", 0.5138, 0.2257, 0.5872], ["O", 0.3656, 0.9868, 0.5767], ["Hf", 0.1617, 0.9439, 0.8788], ["O", 0.1615, 0.0942, 0.5915], ["Hf", 0.9493, 0.5128, 0.742], ["O", 0.6636, 0.233, 0.7888], ["Hf", 0.6235, 0.613, 0.9027], ["Hf", 0.0034, 0.4819, 0.9294], ["Hf", 0.2475, 0.4016, 0.7341], ["O", 0.8954, 0.6706, 0.7532], ["O", 0.5676, 0.7849, 0.5805], ["O", 0.9507, 0.9955, 0.772], ["O", 0.083, 0.5179, 0.8753], ["O", 0.8379, 0.4473, 0.7848], ["Hf", 0.744, 0.402, 0.6625], ["O", 0.3472, 0.784, 0.6115], ["Hf", 0.3036, 0.2599, 0.8309], ["Er", 0.2616, 0.2443, 0.6158], ["O", 0.0904, 0.4455, 0.7122], ["Er", 0.6796, 0.8795, 0.8658], ["O", 0.2637, 0.8769, 0.5156], ["O", 0.0482, 0.8466, 0.7225], ["O", 0.2679, 0.4959, 0.7889], ["O", 0.4929, 0.9369, 0.5129], ["Er", 0.9652, 0.7832, 0.5395], ["O", 0.3356, 0.4989, 0.69], ["O", 0.4576, 0.1803, 0.8098], ["O", 0.0489, 0.499, 0.7904], ["Hf", 0.061, 0.4887, 0.5902], ["O", 0.6355, 0.9798, 0.6486], ["O", 0.5412, 0.0044, 0.851], ["O", 0.6776, 0.6442, 0.745], ["O", 0.4084, 0.0871, 0.7371], ["Er", 0.4552, 0.3811, 0.9105], ["O", 0.7563, 0.0364, 0.8331], ["O", 0.4418, 0.4535, 0.5188], ["Hf", 0.5257, 0.9799, 0.7011], ["Hf", 0.8069, 0.2795, 0.759], ["O", 0.6822, 0.5312, 0.5882], ["O", 0.1242, 0.5573, 0.9726], ["Hf", 0.4912, 0.0973, 0.5403], ["O", 0.6554, 0.3759, 0.5328], ["O", 0.6651, 0.6106, 0.4891], ["Hf", 0.1534, 0.6075, 0.8212], ["Hf", 0.5099, 0.4781, 0.7068], ["O", 0.3344, 0.1031, 0.6532], ["O", 0.7826, 0.2188, 0.8684], ["Hf", 0.9888, 0.8211, 0.784], ["Er", 0.0833, 0.1109, 0.7995], ["O", 0.7639, 0.694, 0.8771], ["Hf", 0.5268, 0.4022, 0.5781], ["O", 0.7285, 0.7609, 0.6372]]}, "definitions": "The barrier for holes is the channel's valence edge less the insulator's, and that for electrons is the insulator's conduction edge less the channel's. By our own rule, the glass's valence edge passes over one filled level for every 20 anions, which in oxides usually puts it 0.2 to 0.7 eV under the highest, and with nitrogen can put it further. Its conduction edge passes over up to as many empty levels that are spread over fewer than ten atoms.", "run_times": ["r²SCAN and HSE06 on the channel's crystal in our DFT code (8 atoms): 28 s on 16 vCPUs (AMD EPYC).", "melt, quench and vibrations of the glass with PET-MAD, 6 runs (87 atoms): 873 to 2,507 s each on 4 vCPUs (AMD EPYC, Intel Xeon).", "r²SCAN relaxation of the glass in our DFT code, 6 runs (87 atoms): 126 to 917 s each on 16 vCPUs (AMD EPYC, Intel Xeon).", "levels of the glass in our DFT code, once with HSE06 and twice with dielectric-dependent PBE0, 6 runs (87 atoms): 383 to 683 s each on 16 vCPUs (Intel Xeon).", "melt and quench of the insulator on the channel with PET-MAD, 10 runs (245 atoms): 851 to 1,421 s each on 16 vCPUs (AMD EPYC).", "r²SCAN relaxation of the stack in our DFT code, 10 runs (245 atoms): 299 to 832 s each on 16 vCPUs (AMD EPYC, Intel Xeon)."]}